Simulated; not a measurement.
{"material": "amorphous Tm₀.₆Ta₀.₄O₁.₉ on GaN", "family": "amorphous insulators on GaN and silicon carbide", "design": {"channel": "GaN", "host": "Tm", "guest": "Ta", "share": 0.4, "nitrogen": 0}, "what": "one periodic stack of amorphous Tm₀.₆Ta₀.₄O₁.₉ and GaN(0001), with two interfaces", "formula": "Ga120Ta14Tm22H18N120O77", "method": "Quenched from the melt with the learned potential PET-MAD, and partly relaxed in r²SCAN (our DFT code) with the channel's inner planes held. The barriers use this stack's line-up, HSE06 edges for the channel, and dielectric-dependent PBE0 edges for the vibrating glass. The channel is two mirrored halves, whose backs are capped with hydrogen and face each other across a gap.", "check_against_measurements": {"summary": "Barriers for holes were compared with 18 photoemission values from three groups, mostly of simple oxides on GaN. A change of insulator within one group's values was 0.63 eV off, against 1.03 eV for predicting no change, but among the metal oxides alone it was hardly better than predicting no change. Barriers for electrons failed the same check (1.6 eV off, no better than no change), and oxynitrides, the interface's own dipole and the other properties are unchecked.", "properties": {"barrier for holes": {"bar": "missed, with an error in a change of 0.63 eV, where 0.5 was allowed and predicting no change gives 1.03", "least_change_taken_as_resolved": "0.65 eV"}}, "failed": {"barrier for electrons": "an error in a change of 1.63 eV, against a bar of 0.50 and 1.60 for predicting no change"}}, "known_limit": "Against 12 measured cases on GaN and SiC, ten of this method's conduction edges were within about 0.8 eV, as often high as low. MgO's was about 3 eV too low, and that of an oxide of Al and Ti 1.5 eV too high. So a change in the barrier for electrons between insulators was no better than predicting none. Where our DFT code holds a lanthanide's 4f shell in the core, it uses pslibrary's PAW files with an added f projector. That projector was set by agreement with VASP, so a repeat in VASP isn't wholly independent.", "caveats": ["The learned potential treated Tm as Lu. DFT has Tm with its 4f shell in the core, so the edges leave out any 4f levels.", "By our own rule, a cell is partly crystallised if its cations' strongest Bragg peak is over half a perfect crystal's. Glassy ones have 0.15 to 0.4 of it, and some lie between.", "The hybrid's gaps of these glasses can miss those of real films by about 2 eV either way. Silica's is 9.9 eV against a measured 8.9 (Afanas'ev and Stesmans, 2000), and MgO's barriers on GaN are 2.3 eV for holes and 0.1 for electrons, against a measured 1.2 and 2.8 (Supardan and colleagues, 2019)."], "quench_ps": 13.8, "partly_crystallised": false, "strongest_bragg_peak_of_the_cations": 0.229, "barriers_ev": {"electrons": 1.665, "holes": 1.041}, "r2scan_gap_at_one_k_point_ev": 2.049, "largest_force_left_ev_angstrom": 0.124, "structure_from_learned_potential": {"lattice_angstrom": [[9.567, 5.524, 0.0], [-9.567, 5.524, 0.0], [0.0, 0.0, 45.266]], "sites_fractional": [["Ga", 0.9983, 0.4975, 0.6182], ["Ga", 0.1672, 0.834, 0.6202], ["Ga", 0.0053, 0.0031, 0.6197], ["Ga", 0.17, 0.3386, 0.6205], ["Ga", 0.336, 0.6693, 0.6204], ["Ga", 0.3347, 0.1705, 0.617], ["Ga", 0.4997, 0.5002, 0.6202], ["Ga", 0.6672, 0.8329, 0.6188], ["Ga", 0.5032, 0.0004, 0.6191], ["Ga", 0.6717, 0.3361, 0.618], ["Ga", 0.8314, 0.665, 0.6177], ["Ga", 0.8357, 0.168, 0.6193], ["N", 0.1679, 0.6679, 0.6068], ["N", 0.3344, 0.9999, 0.606], ["N", 0.168, 0.1721, 0.6051], ["N", 0.336, 0.504, 0.6058], ["N", 0.5011, 0.8334, 0.6051], ["N", 0.5036, 0.3364, 0.6054], ["N", 0.6644, 0.666, 0.6048], ["N", 0.836, 0.0, 0.6067], ["N", 0.6677, 0.1665, 0.6051], ["N", 0.8356, 0.5019, 0.604], ["N", 0.0012, 0.8334, 0.6059], ["N", 0.0028, 0.3334, 0.6051], ["Ga", 0.1672, 0.667, 0.5628], ["Ga", 0.3335, 0.9994, 0.5624], ["Ga", 0.1665, 0.1679, 0.5622], ["Ga", 0.3338, 0.5006, 0.5627], ["Ga", 0.4999, 0.8328, 0.5622], ["Ga", 0.5009, 0.3345, 0.5622], ["Ga", 0.6657, 0.6662, 0.5621], ["Ga", 0.8337, 1.0, 0.5627], ["Ga", 0.6667, 0.1664, 0.5622], ["Ga", 0.8337, 0.5003, 0.5615], ["Ga", 0.0004, 0.8334, 0.5625], ["Ga", 0.0008, 0.3332, 0.5623], ["N", 0.0, 0.5, 0.5483], ["N", 0.1667, 0.8333, 0.5483], ["N", 0.0, 0.0, 0.5483], ["N", 0.1667, 0.3333, 0.5483], ["N", 0.3333, 0.6667, 0.5483], ["N", 0.3333, 0.1667, 0.5483], ["N", 0.5, 0.5, 0.5483], ["N", 0.6667, 0.8333, 0.5483], ["N", 0.5, 0.0, 0.5483], ["N", 0.6667, 0.3333, 0.5483], ["N", 0.8333, 0.6667, 0.5483], ["N", 0.8333, 0.1667, 0.5483], ["Ga", 0.0, 0.5, 0.5051], ["Ga", 0.1667, 0.8333, 0.5051], ["Ga", 0.0, 0.0, 0.5051], ["Ga", 0.1667, 0.3333, 0.5051], ["Ga", 0.3333, 0.6667, 0.5051], ["Ga", 0.3333, 0.1667, 0.5051], ["Ga", 0.5, 0.5, 0.5051], ["Ga", 0.6667, 0.8333, 0.5051], ["Ga", 0.5, 0.0, 0.5051], ["Ga", 0.6667, 0.3333, 0.5051], ["Ga", 0.8333, 0.6667, 0.5051], ["Ga", 0.8333, 0.1667, 0.5051], ["N", 0.1667, 0.6667, 0.4909], ["N", 0.3333, 1.0, 0.4909], ["N", 0.1667, 0.1667, 0.4909], ["N", 0.3333, 0.5, 0.4909], ["N", 0.5, 0.8333, 0.4909], ["N", 0.5, 0.3333, 0.4909], ["N", 0.6667, 0.6667, 0.4909], ["N", 0.8333, 1.0, 0.4909], ["N", 0.6667, 0.1667, 0.4909], ["N", 0.8333, 0.5, 0.4909], ["N", 0.0, 0.8333, 0.4909], ["N", 1.0, 0.3333, 0.4909], ["Ga", 0.1667, 0.6667, 0.4477], ["Ga", 0.3333, 1.0, 0.4477], ["Ga", 0.1667, 0.1667, 0.4477], ["Ga", 0.3333, 0.5, 0.4477], ["Ga", 0.5, 0.8333, 0.4477], ["Ga", 0.5, 0.3333, 0.4477], ["Ga", 0.6667, 0.6667, 0.4477], ["Ga", 0.8333, 1.0, 0.4477], ["Ga", 0.6667, 0.1667, 0.4477], ["Ga", 0.8333, 0.5, 0.4477], ["Ga", 0.0, 0.8333, 0.4477], ["Ga", 1.0, 0.3333, 0.4477], ["N", 0.0, 0.5, 0.4336], ["N", 0.1667, 0.8333, 0.4336], ["N", 0.0, 0.0, 0.4336], ["N", 0.1667, 0.3333, 0.4336], ["N", 0.3333, 0.6667, 0.4336], ["N", 0.3333, 0.1667, 0.4336], ["N", 0.5, 0.5, 0.4336], ["N", 0.6667, 0.8333, 0.4336], ["N", 0.5, 0.0, 0.4336], ["N", 0.6667, 0.3333, 0.4336], ["N", 0.8333, 0.6667, 0.4336], ["N", 0.8333, 0.1667, 0.4336], ["Ga", 0.0, 0.5, 0.3903], ["Ga", 0.1667, 0.8333, 0.3903], ["Ga", 0.0, 0.0, 0.3903], ["Ga", 0.1667, 0.3333, 0.3903], ["Ga", 0.3333, 0.6667, 0.3903], ["Ga", 0.3333, 0.1667, 0.3903], ["Ga", 0.5, 0.5, 0.3903], ["Ga", 0.6667, 0.8333, 0.3903], ["Ga", 0.5, 0.0, 0.3903], ["Ga", 0.6667, 0.3333, 0.3903], ["Ga", 0.8333, 0.6667, 0.3903], ["Ga", 0.8333, 0.1667, 0.3903], ["N", 0.1667, 0.6667, 0.3762], ["N", 0.3333, 1.0, 0.3762], ["N", 0.1667, 0.1667, 0.3762], ["N", 0.3333, 0.5, 0.3762], ["N", 0.5, 0.8333, 0.3762], ["N", 0.5, 0.3333, 0.3762], ["N", 0.6667, 0.6667, 0.3762], ["N", 0.8333, 1.0, 0.3762], ["N", 0.6667, 0.1667, 0.3762], ["N", 0.8333, 0.5, 0.3762], ["N", 0.0, 0.8333, 0.3762], ["N", 1.0, 0.3333, 0.3762], ["H", 0.3333, 1.0, 0.3537], ["H", 0.1667, 0.1667, 0.3537], ["H", 0.3333, 0.5, 0.3537], ["H", 0.5, 0.8333, 0.3537], ["H", 0.6667, 0.6667, 0.3537], ["H", 0.6667, 0.1667, 0.3537], ["H", 0.8333, 0.5, 0.3537], ["H", 0.0, 0.8333, 0.3537], ["H", 1.0, 0.3333, 0.3537], ["Ga", 0.0012, 0.5005, 0.0007], ["Ga", 0.1646, 0.834, 0.0001], ["Ga", 0.9982, 0.0001, 0.0002], ["Ga", 0.1698, 0.3405, 0.0025], ["Ga", 0.3334, 0.67, 0.0007], ["Ga", 0.332, 0.1688, 0.9988], ["Ga", 0.5004, 0.5063, 0.9984], ["Ga", 0.6668, 0.8353, 0.9987], ["Ga", 0.504, 0.0033, 0.0002], ["Ga", 0.6672, 0.3341, 0.9993], ["Ga", 0.829, 0.6701, 0.9994], ["Ga", 0.8341, 0.168, 0.001], ["N", 0.1662, 0.6685, 0.0146], ["N", 0.3342, 0.0023, 0.0129], ["N", 0.1671, 0.1698, 0.0137], ["N", 0.3356, 0.5056, 0.015], ["N", 0.5002, 0.8358, 0.0138], ["N", 0.4994, 0.3352, 0.0129], ["N", 0.6653, 0.6695, 0.0144], ["N", 0.8323, 0.0013, 0.0143], ["N", 0.6673, 0.169, 0.0147], ["N", 0.8336, 0.5024, 0.0129], ["N", 0.9991, 0.8343, 0.0144], ["N", 0.9997, 0.3348, 0.0148], ["Ga", 0.1669, 0.6671, 0.0575], ["Ga", 0.3336, 0.0005, 0.0568], ["Ga", 0.1669, 0.1666, 0.0572], ["Ga", 0.3347, 0.5012, 0.0577], ["Ga", 0.5006, 0.8337, 0.0571], ["Ga", 0.4999, 0.3338, 0.0565], ["Ga", 0.6664, 0.667, 0.0571], ["Ga", 0.8329, 0.9996, 0.0573], ["Ga", 0.6667, 0.1671, 0.0575], ["Ga", 0.8332, 0.5005, 0.0568], ["Ga", 0.9997, 0.8332, 0.0573], ["Ga", 0.9996, 0.3334, 0.0579], ["N", 0.0, 0.5, 0.0715], ["N", 0.1667, 0.8333, 0.0715], ["N", 0.0, 0.0, 0.0715], ["N", 0.1667, 0.3333, 0.0715], ["N", 0.3333, 0.6667, 0.0715], ["N", 0.3333, 0.1667, 0.0715], ["N", 0.5, 0.5, 0.0715], ["N", 0.6667, 0.8333, 0.0715], ["N", 0.5, 0.0, 0.0715], ["N", 0.6667, 0.3333, 0.0715], ["N", 0.8333, 0.6667, 0.0715], ["N", 0.8333, 0.1667, 0.0715], ["Ga", 0.0, 0.5, 0.1148], ["Ga", 0.1667, 0.8333, 0.1148], ["Ga", 0.0, 0.0, 0.1148], ["Ga", 0.1667, 0.3333, 0.1148], ["Ga", 0.3333, 0.6667, 0.1148], ["Ga", 0.3333, 0.1667, 0.1148], ["Ga", 0.5, 0.5, 0.1148], ["Ga", 0.6667, 0.8333, 0.1148], ["Ga", 0.5, 0.0, 0.1148], ["Ga", 0.6667, 0.3333, 0.1148], ["Ga", 0.8333, 0.6667, 0.1148], ["Ga", 0.8333, 0.1667, 0.1148], ["N", 0.1667, 0.6667, 0.1289], ["N", 0.3333, 1.0, 0.1289], ["N", 0.1667, 0.1667, 0.1289], ["N", 0.3333, 0.5, 0.1289], ["N", 0.5, 0.8333, 0.1289], ["N", 0.5, 0.3333, 0.1289], ["N", 0.6667, 0.6667, 0.1289], ["N", 0.8333, 1.0, 0.1289], ["N", 0.6667, 0.1667, 0.1289], ["N", 0.8333, 0.5, 0.1289], ["N", 0.0, 0.8333, 0.1289], ["N", 1.0, 0.3333, 0.1289], ["Ga", 0.1667, 0.6667, 0.1721], ["Ga", 0.3333, 1.0, 0.1721], ["Ga", 0.1667, 0.1667, 0.1721], ["Ga", 0.3333, 0.5, 0.1721], ["Ga", 0.5, 0.8333, 0.1721], ["Ga", 0.5, 0.3333, 0.1721], ["Ga", 0.6667, 0.6667, 0.1721], ["Ga", 0.8333, 1.0, 0.1721], ["Ga", 0.6667, 0.1667, 0.1721], ["Ga", 0.8333, 0.5, 0.1721], ["Ga", 0.0, 0.8333, 0.1721], ["Ga", 1.0, 0.3333, 0.1721], ["N", 0.0, 0.5, 0.1863], ["N", 0.1667, 0.8333, 0.1863], ["N", 0.0, 0.0, 0.1863], ["N", 0.1667, 0.3333, 0.1863], ["N", 0.3333, 0.6667, 0.1863], ["N", 0.3333, 0.1667, 0.1863], ["N", 0.5, 0.5, 0.1863], ["N", 0.6667, 0.8333, 0.1863], ["N", 0.5, 0.0, 0.1863], ["N", 0.6667, 0.3333, 0.1863], ["N", 0.8333, 0.6667, 0.1863], ["N", 0.8333, 0.1667, 0.1863], ["Ga", 0.0, 0.5, 0.2295], ["Ga", 0.1667, 0.8333, 0.2295], ["Ga", 0.0, 0.0, 0.2295], ["Ga", 0.1667, 0.3333, 0.2295], ["Ga", 0.3333, 0.6667, 0.2295], ["Ga", 0.3333, 0.1667, 0.2295], ["Ga", 0.5, 0.5, 0.2295], ["Ga", 0.6667, 0.8333, 0.2295], ["Ga", 0.5, 0.0, 0.2295], ["Ga", 0.6667, 0.3333, 0.2295], ["Ga", 0.8333, 0.6667, 0.2295], ["Ga", 0.8333, 0.1667, 0.2295], ["N", 0.1667, 0.6667, 0.2436], ["N", 0.3333, 1.0, 0.2436], ["N", 0.1667, 0.1667, 0.2436], ["N", 0.3333, 0.5, 0.2436], ["N", 0.5, 0.8333, 0.2436], ["N", 0.5, 0.3333, 0.2436], ["N", 0.6667, 0.6667, 0.2436], ["N", 0.8333, 1.0, 0.2436], ["N", 0.6667, 0.1667, 0.2436], ["N", 0.8333, 0.5, 0.2436], ["N", 0.0, 0.8333, 0.2436], ["N", 1.0, 0.3333, 0.2436], ["H", 0.3333, 1.0, 0.2662], ["H", 0.1667, 0.1667, 0.2662], ["H", 0.3333, 0.5, 0.2662], ["H", 0.5, 0.8333, 0.2662], ["H", 0.6667, 0.6667, 0.2662], ["H", 0.6667, 0.1667, 0.2662], ["H", 0.8333, 0.5, 0.2662], ["H", 0.0, 0.8333, 0.2662], ["H", 1.0, 0.3333, 0.2662], ["O", 0.7933, 0.5551, 0.8551], ["O", 0.2963, 0.2598, 0.9016], ["Tm", 0.5122, 0.7664, 0.9252], ["Ta", 0.1993, 0.0135, 0.6809], ["O", 0.3535, 0.8501, 0.8399], ["O", 0.9216, 0.4718, 0.7129], ["Tm", 0.5174, 0.3066, 0.6888], ["O", 0.5383, 0.2109, 0.848], ["Tm", 0.0613, 0.9538, 0.8739], ["Ta", 0.323, 0.4825, 0.6909], ["Ta", 0.685, 0.1657, 0.9347], ["O", 0.0849, 0.3425, 0.9082], ["Tm", 0.9727, 0.8334, 0.74], ["O", 0.1238, 0.0195, 0.718], ["O", 0.0907, 0.26, 0.8436], ["O", 0.6662, 0.8387, 0.9586], ["O", 0.6581, 0.3163, 0.9582], ["O", 0.3861, 0.8474, 0.9035], ["O", 0.3198, 0.1641, 0.9566], ["O", 0.9946, 0.0062, 0.96], ["O", 0.3236, 0.6642, 0.9592], ["Tm", 0.1337, 0.183, 0.9357], ["O", 0.9781, 0.0543, 0.9015], ["O", 0.8628, 0.2811, 0.8461], ["Ta", 0.8323, 0.3224, 0.6834], ["Ta", 0.4066, 0.2006, 0.8746], ["Ta", 0.3016, 0.6746, 0.819], ["O", 0.1726, 0.3646, 0.9613], ["O", 0.7512, 0.5261, 0.7699], ["O", 0.2591, 0.1135, 0.8432], ["O", 0.6305, 0.5097, 0.7122], ["O", 0.4948, 0.4919, 0.6619], ["O", 0.4959, 0.5079, 0.9587], ["Tm", 0.5155, 0.068, 0.7351], ["Tm", 0.5065, 0.3543, 0.9361], ["Ta", 0.5784, 0.4779, 0.7543], ["O", 0.8429, 0.1901, 0.6594], ["O", 0.1752, 0.8431, 0.6632], ["O", 0.8088, 0.3081, 0.9066], ["Tm", 0.8094, 0.378, 0.7531], ["O", 0.5346, 0.2831, 0.7463], ["Ta", 0.5066, 0.8386, 0.6858], ["O", 0.5067, 0.1644, 0.9102], ["O", 0.0264, 0.5113, 0.9592], ["O", 0.0137, 0.842, 0.7861], ["O", 0.7229, 0.926, 0.7931], ["O", 0.7974, 0.654, 0.6575], ["O", 0.9792, 0.485, 0.6587], ["Tm", 0.8329, 0.8495, 0.9306], ["O", 0.3362, 0.981, 0.7661], ["O", 0.6901, 0.3411, 0.6586], ["O", 0.1983, 0.4695, 0.8074], ["Tm", 0.2522, 0.4152, 0.876], ["O", 0.7044, 0.1525, 0.7628], ["O", 0.6545, 0.9659, 0.7173], ["O", 0.1018, 0.7949, 0.8497], ["O", 0.1999, 0.3785, 0.6606], ["O", 0.374, 0.1004, 0.7069], ["Tm", 0.7298, 0.3556, 0.8682], ["O", 0.6528, 0.7308, 0.8986], ["Tm", 0.898, 0.1846, 0.8862], ["O", 0.1768, 0.7176, 0.7973], ["O", 0.8304, 0.6838, 0.959], ["O", 0.5167, 0.9726, 0.6594], ["Tm", 0.1164, 0.6373, 0.6904], ["Tm", 0.9051, 0.6944, 0.8215], ["Ta", 0.2354, 0.7756, 0.8766], ["O", 0.126, 0.6325, 0.9072], ["O", 0.2196, 0.5419, 0.7132], ["O", 0.2134, 0.598, 0.8578], ["Tm", 0.2279, 0.9437, 0.8096], ["Tm", 0.2772, 0.2981, 0.8149], ["O", 0.2666, 0.985, 0.8891], ["O", 0.7001, 0.0378, 0.9089], ["O", 0.4106, 0.3959, 0.8511], ["O", 0.9335, 0.4406, 0.7929], ["Ta", 0.8079, 0.0792, 0.7431], ["O", 0.3425, 0.3482, 0.7133], ["O", 0.0965, 0.7452, 0.7267], ["O", 0.5188, 0.0138, 0.9583], ["O", 0.3869, 0.8491, 0.7142], ["O", 0.338, 0.5634, 0.9099], ["O", 0.9107, 0.9903, 0.7515], ["O", 0.4164, 0.7385, 0.7821], ["O", 0.8109, 0.7877, 0.7099], ["Tm", 0.9893, 0.6702, 0.937], ["O", 0.1625, 0.8308, 0.9592], ["O", 0.6518, 0.8118, 0.6604], ["O", 0.4075, 0.3823, 0.7764], ["O", 0.3397, 0.1711, 0.6579], ["O", 0.9522, 0.2, 0.7864], ["Ta", 0.6804, 0.6707, 0.6846], ["O", 0.5003, 0.6625, 0.7019], ["Tm", 0.9558, 0.0049, 0.799], ["Tm", 0.298, 0.1729, 0.7474], ["Ta", 0.5944, 0.7411, 0.7965], ["O", 0.9022, 0.2274, 0.7182], ["O", 0.574, 0.3999, 0.8904], ["Ta", 0.9948, 0.3374, 0.8143], ["O", 0.6925, 0.6658, 0.816], ["O", 0.1825, 0.1137, 0.788], ["O", 0.9691, 0.7947, 0.9053], ["O", 0.4736, 0.6739, 0.8322], ["O", 0.5949, 0.6587, 0.7596], ["O", 0.6686, 0.2396, 0.7076], ["O", 0.9263, 0.891, 0.8377], ["Ta", 0.1785, 0.5126, 0.9362], ["Tm", 0.2592, 0.7608, 0.7537], ["O", 0.342, 0.6824, 0.6624], ["Tm", 0.3377, 0.9857, 0.9346], ["Tm", 0.6185, 0.5884, 0.8637], ["O", 0.8232, 0.1824, 0.9605], ["O", 0.0566, 0.0133, 0.6588]]}, "structure_after_r2scan": {"lattice_angstrom": [[9.567, 5.524, 0.0], [-9.567, 5.524, 0.0], [0.0, 0.0, 45.266]], "sites_fractional": [["Ga", 0.0002, 0.496, 0.6183], ["Ga", 0.1694, 0.8328, 0.6203], ["Ga", 0.008, 0.0022, 0.6204], ["Ga", 0.172, 0.3377, 0.6211], ["Ga", 0.3386, 0.6678, 0.6211], ["Ga", 0.3367, 0.169, 0.6175], ["Ga", 0.5022, 0.4989, 0.6206], ["Ga", 0.6699, 0.8315, 0.6193], ["Ga", 0.5058, 0.9988, 0.6198], ["Ga", 0.674, 0.3346, 0.6183], ["Ga", 0.8341, 0.664, 0.618], ["Ga", 0.8383, 0.1669, 0.6199], ["N", 0.1704, 0.6667, 0.6069], ["N", 0.3371, 0.9988, 0.6061], ["N", 0.1704, 0.1714, 0.6054], ["N", 0.3382, 0.5027, 0.606], ["N", 0.5033, 0.8319, 0.6054], ["N", 0.5058, 0.3351, 0.6056], ["N", 0.6668, 0.6649, 0.605], ["N", 0.8385, 0.9989, 0.6069], ["N", 0.67, 0.1649, 0.6054], ["N", 0.8375, 0.5007, 0.6041], ["N", 0.0034, 0.8326, 0.6059], ["N", 0.0051, 0.3322, 0.6052], ["Ga", 0.1676, 0.6669, 0.563], ["Ga", 0.334, 0.9994, 0.5626], ["Ga", 0.1666, 0.168, 0.5625], ["Ga", 0.3339, 0.5004, 0.563], ["Ga", 0.5001, 0.8327, 0.5625], ["Ga", 0.5012, 0.3345, 0.5624], ["Ga", 0.6659, 0.6661, 0.5623], ["Ga", 0.8341, 0.9999, 0.563], ["Ga", 0.667, 0.1662, 0.5624], ["Ga", 0.8338, 0.5002, 0.5617], ["Ga", 0.0006, 0.8334, 0.5626], ["Ga", 0.0011, 0.3329, 0.5625], ["N", 0.0, 0.5, 0.5483], ["N", 0.1667, 0.8333, 0.5483], ["N", 0.0, 0.0, 0.5483], ["N", 0.1667, 0.3333, 0.5483], ["N", 0.3333, 0.6667, 0.5483], ["N", 0.3333, 0.1667, 0.5483], ["N", 0.5, 0.5, 0.5483], ["N", 0.6667, 0.8333, 0.5483], ["N", 0.5, 0.0, 0.5483], ["N", 0.6667, 0.3333, 0.5483], ["N", 0.8333, 0.6667, 0.5483], ["N", 0.8333, 0.1667, 0.5483], ["Ga", 0.0, 0.5, 0.5051], ["Ga", 0.1667, 0.8333, 0.5051], ["Ga", 0.0, 0.0, 0.5051], ["Ga", 0.1667, 0.3333, 0.5051], ["Ga", 0.3333, 0.6667, 0.5051], ["Ga", 0.3333, 0.1667, 0.5051], ["Ga", 0.5, 0.5, 0.5051], ["Ga", 0.6667, 0.8333, 0.5051], ["Ga", 0.5, 0.0, 0.5051], ["Ga", 0.6667, 0.3333, 0.5051], ["Ga", 0.8333, 0.6667, 0.5051], ["Ga", 0.8333, 0.1667, 0.5051], ["N", 0.1667, 0.6667, 0.4909], ["N", 0.3333, 1.0, 0.4909], ["N", 0.1667, 0.1667, 0.4909], ["N", 0.3333, 0.5, 0.4909], ["N", 0.5, 0.8333, 0.4909], ["N", 0.5, 0.3333, 0.4909], ["N", 0.6667, 0.6667, 0.4909], ["N", 0.8333, 1.0, 0.4909], ["N", 0.6667, 0.1667, 0.4909], ["N", 0.8333, 0.5, 0.4909], ["N", 0.0, 0.8333, 0.4909], ["N", 1.0, 0.3333, 0.4909], ["Ga", 0.1667, 0.6667, 0.4477], ["Ga", 0.3333, 1.0, 0.4477], ["Ga", 0.1667, 0.1667, 0.4477], ["Ga", 0.3333, 0.5, 0.4477], ["Ga", 0.5, 0.8333, 0.4477], ["Ga", 0.5, 0.3333, 0.4477], ["Ga", 0.6667, 0.6667, 0.4477], ["Ga", 0.8333, 1.0, 0.4477], ["Ga", 0.6667, 0.1667, 0.4477], ["Ga", 0.8333, 0.5, 0.4477], ["Ga", 0.0, 0.8333, 0.4477], ["Ga", 1.0, 0.3333, 0.4477], ["N", 0.0, 0.5, 0.4336], ["N", 0.1667, 0.8333, 0.4336], ["N", 0.0, 0.0, 0.4336], ["N", 0.1667, 0.3333, 0.4336], ["N", 0.3333, 0.6667, 0.4336], ["N", 0.3333, 0.1667, 0.4336], ["N", 0.5, 0.5, 0.4336], ["N", 0.6667, 0.8333, 0.4336], ["N", 0.5, 0.0, 0.4336], ["N", 0.6667, 0.3333, 0.4336], ["N", 0.8333, 0.6667, 0.4336], ["N", 0.8333, 0.1667, 0.4336], ["Ga", 0.0, 0.5, 0.3903], ["Ga", 0.1667, 0.8333, 0.3903], ["Ga", 0.0, 0.0, 0.3903], ["Ga", 0.1667, 0.3333, 0.3903], ["Ga", 0.3333, 0.6667, 0.3903], ["Ga", 0.3333, 0.1667, 0.3903], ["Ga", 0.5, 0.5, 0.3903], ["Ga", 0.6667, 0.8333, 0.3903], ["Ga", 0.5, 0.0, 0.3903], ["Ga", 0.6667, 0.3333, 0.3903], ["Ga", 0.8333, 0.6667, 0.3903], ["Ga", 0.8333, 0.1667, 0.3903], ["N", 0.1667, 0.6667, 0.3762], ["N", 0.3333, 1.0, 0.3762], ["N", 0.1667, 0.1667, 0.3762], ["N", 0.3333, 0.5, 0.3762], ["N", 0.5, 0.8333, 0.3762], ["N", 0.5, 0.3333, 0.3762], ["N", 0.6667, 0.6667, 0.3762], ["N", 0.8333, 1.0, 0.3762], ["N", 0.6667, 0.1667, 0.3762], ["N", 0.8333, 0.5, 0.3762], ["N", 0.0, 0.8333, 0.3762], ["N", 1.0, 0.3333, 0.3762], ["H", 0.3333, 1.0, 0.3537], ["H", 0.1667, 0.1667, 0.3537], ["H", 0.3333, 0.5, 0.3537], ["H", 0.5, 0.8333, 0.3537], ["H", 0.6667, 0.6667, 0.3537], ["H", 0.6667, 0.1667, 0.3537], ["H", 0.8333, 0.5, 0.3537], ["H", 0.0, 0.8333, 0.3537], ["H", 1.0, 0.3333, 0.3537], ["Ga", 0.9976, 0.498, 0.001], ["Ga", 0.1602, 0.8309, 0.0003], ["Ga", 0.9938, 0.9976, 0.0005], ["Ga", 0.166, 0.3379, 0.0025], ["Ga", 0.3292, 0.6667, 0.0005], ["Ga", 0.3277, 0.1662, 0.9988], ["Ga", 0.4972, 0.504, 0.9987], ["Ga", 0.6624, 0.8325, 0.9988], ["Ga", 0.4994, 0.0007, 0.0002], ["Ga", 0.6625, 0.3313, 0.9992], ["Ga", 0.8256, 0.6683, 0.9998], ["Ga", 0.8294, 0.1657, 0.001], ["N", 0.163, 0.666, 0.0147], ["N", 0.3301, 0.9999, 0.013], ["N", 0.1633, 0.1676, 0.0138], ["N", 0.3319, 0.5031, 0.015], ["N", 0.4958, 0.8332, 0.0137], ["N", 0.4958, 0.3326, 0.0131], ["N", 0.6619, 0.6676, 0.0147], ["N", 0.828, 0.9992, 0.0144], ["N", 0.6631, 0.1668, 0.0148], ["N", 0.8298, 0.4997, 0.0129], ["N", 0.9959, 0.8327, 0.0147], ["N", 0.996, 0.3321, 0.0149], ["Ga", 0.1666, 0.6668, 0.0575], ["Ga", 0.3331, 0.0003, 0.0567], ["Ga", 0.1665, 0.1665, 0.0572], ["Ga", 0.3342, 0.501, 0.0576], ["Ga", 0.5, 0.8333, 0.057], ["Ga", 0.4994, 0.3335, 0.0565], ["Ga", 0.666, 0.6669, 0.0571], ["Ga", 0.8323, 0.9994, 0.0572], ["Ga", 0.6661, 0.1669, 0.0574], ["Ga", 0.8325, 0.5001, 0.0567], ["Ga", 0.9993, 0.833, 0.0573], ["Ga", 0.9992, 0.3331, 0.0578], ["N", 0.0, 0.5, 0.0715], ["N", 0.1667, 0.8333, 0.0715], ["N", 0.0, 0.0, 0.0715], ["N", 0.1667, 0.3333, 0.0715], ["N", 0.3333, 0.6667, 0.0715], ["N", 0.3333, 0.1667, 0.0715], ["N", 0.5, 0.5, 0.0715], ["N", 0.6667, 0.8333, 0.0715], ["N", 0.5, 0.0, 0.0715], ["N", 0.6667, 0.3333, 0.0715], ["N", 0.8333, 0.6667, 0.0715], ["N", 0.8333, 0.1667, 0.0715], ["Ga", 0.0, 0.5, 0.1148], ["Ga", 0.1667, 0.8333, 0.1148], ["Ga", 0.0, 0.0, 0.1148], ["Ga", 0.1667, 0.3333, 0.1148], ["Ga", 0.3333, 0.6667, 0.1148], ["Ga", 0.3333, 0.1667, 0.1148], ["Ga", 0.5, 0.5, 0.1148], ["Ga", 0.6667, 0.8333, 0.1148], ["Ga", 0.5, 0.0, 0.1148], ["Ga", 0.6667, 0.3333, 0.1148], ["Ga", 0.8333, 0.6667, 0.1148], ["Ga", 0.8333, 0.1667, 0.1148], ["N", 0.1667, 0.6667, 0.1289], ["N", 0.3333, 1.0, 0.1289], ["N", 0.1667, 0.1667, 0.1289], ["N", 0.3333, 0.5, 0.1289], ["N", 0.5, 0.8333, 0.1289], ["N", 0.5, 0.3333, 0.1289], ["N", 0.6667, 0.6667, 0.1289], ["N", 0.8333, 1.0, 0.1289], ["N", 0.6667, 0.1667, 0.1289], ["N", 0.8333, 0.5, 0.1289], ["N", 0.0, 0.8333, 0.1289], ["N", 1.0, 0.3333, 0.1289], ["Ga", 0.1667, 0.6667, 0.1721], ["Ga", 0.3333, 1.0, 0.1721], ["Ga", 0.1667, 0.1667, 0.1721], ["Ga", 0.3333, 0.5, 0.1721], ["Ga", 0.5, 0.8333, 0.1721], ["Ga", 0.5, 0.3333, 0.1721], ["Ga", 0.6667, 0.6667, 0.1721], ["Ga", 0.8333, 1.0, 0.1721], ["Ga", 0.6667, 0.1667, 0.1721], ["Ga", 0.8333, 0.5, 0.1721], ["Ga", 0.0, 0.8333, 0.1721], ["Ga", 1.0, 0.3333, 0.1721], ["N", 0.0, 0.5, 0.1863], ["N", 0.1667, 0.8333, 0.1863], ["N", 0.0, 0.0, 0.1863], ["N", 0.1667, 0.3333, 0.1863], ["N", 0.3333, 0.6667, 0.1863], ["N", 0.3333, 0.1667, 0.1863], ["N", 0.5, 0.5, 0.1863], ["N", 0.6667, 0.8333, 0.1863], ["N", 0.5, 0.0, 0.1863], ["N", 0.6667, 0.3333, 0.1863], ["N", 0.8333, 0.6667, 0.1863], ["N", 0.8333, 0.1667, 0.1863], ["Ga", 0.0, 0.5, 0.2295], ["Ga", 0.1667, 0.8333, 0.2295], ["Ga", 0.0, 0.0, 0.2295], ["Ga", 0.1667, 0.3333, 0.2295], ["Ga", 0.3333, 0.6667, 0.2295], ["Ga", 0.3333, 0.1667, 0.2295], ["Ga", 0.5, 0.5, 0.2295], ["Ga", 0.6667, 0.8333, 0.2295], ["Ga", 0.5, 0.0, 0.2295], ["Ga", 0.6667, 0.3333, 0.2295], ["Ga", 0.8333, 0.6667, 0.2295], ["Ga", 0.8333, 0.1667, 0.2295], ["N", 0.1667, 0.6667, 0.2436], ["N", 0.3333, 1.0, 0.2436], ["N", 0.1667, 0.1667, 0.2436], ["N", 0.3333, 0.5, 0.2436], ["N", 0.5, 0.8333, 0.2436], ["N", 0.5, 0.3333, 0.2436], ["N", 0.6667, 0.6667, 0.2436], ["N", 0.8333, 1.0, 0.2436], ["N", 0.6667, 0.1667, 0.2436], ["N", 0.8333, 0.5, 0.2436], ["N", 0.0, 0.8333, 0.2436], ["N", 1.0, 0.3333, 0.2436], ["H", 0.3333, 1.0, 0.2662], ["H", 0.1667, 0.1667, 0.2662], ["H", 0.3333, 0.5, 0.2662], ["H", 0.5, 0.8333, 0.2662], ["H", 0.6667, 0.6667, 0.2662], ["H", 0.6667, 0.1667, 0.2662], ["H", 0.8333, 0.5, 0.2662], ["H", 0.0, 0.8333, 0.2662], ["H", 1.0, 0.3333, 0.2662], ["O", 0.7831, 0.5496, 0.8554], ["O", 0.285, 0.2503, 0.9012], ["Tm", 0.5004, 0.7575, 0.9251], ["Ta", 0.2045, 0.0097, 0.681], ["O", 0.3447, 0.8416, 0.8404], ["O", 0.9256, 0.4673, 0.7127], ["Tm", 0.5223, 0.3042, 0.689], ["O", 0.5251, 0.2051, 0.8471], ["Tm", 0.0473, 0.9434, 0.8726], ["Ta", 0.3278, 0.4819, 0.6912], ["Ta", 0.6731, 0.159, 0.9346], ["O", 0.0703, 0.3297, 0.9081], ["Tm", 0.9765, 0.8311, 0.74], ["O", 0.129, 0.0178, 0.7179], ["O", 0.0725, 0.2361, 0.8416], ["O", 0.6549, 0.8299, 0.9588], ["O", 0.6455, 0.3088, 0.9582], ["O", 0.3702, 0.8372, 0.9042], ["O", 0.3105, 0.1581, 0.9569], ["O", 0.9847, 0.0013, 0.9605], ["O", 0.3134, 0.6539, 0.959], ["Tm", 0.1224, 0.1753, 0.9352], ["O", 0.9643, 0.0435, 0.9015], ["O", 0.8567, 0.2784, 0.8457], ["Ta", 0.8355, 0.3184, 0.6836], ["Ta", 0.3929, 0.1895, 0.8742], ["Ta", 0.2976, 0.6674, 0.8197], ["O", 0.1639, 0.3571, 0.9613], ["O", 0.7529, 0.5252, 0.7707], ["O", 0.245, 0.1031, 0.8428], ["O", 0.638, 0.5069, 0.7124], ["O", 0.4997, 0.4895, 0.6622], ["O", 0.4884, 0.5012, 0.9592], ["Tm", 0.516, 0.0599, 0.7352], ["Tm", 0.4937, 0.3474, 0.9353], ["Ta", 0.5795, 0.4754, 0.7545], ["O", 0.8486, 0.186, 0.6599], ["O", 0.1793, 0.8391, 0.663], ["O", 0.7966, 0.2982, 0.9062], ["Tm", 0.8001, 0.3691, 0.7521], ["O", 0.5419, 0.281, 0.747], ["Ta", 0.5146, 0.8378, 0.6865], ["O", 0.4957, 0.1568, 0.9097], ["O", 0.0188, 0.5041, 0.9597], ["O", 0.0117, 0.8365, 0.7864], ["O", 0.7227, 0.9189, 0.7929], ["O", 0.8048, 0.6523, 0.6578], ["O", 0.9828, 0.4807, 0.6585], ["Tm", 0.8234, 0.8445, 0.9304], ["O", 0.3358, 0.9724, 0.7657], ["O", 0.6934, 0.3376, 0.6587], ["O", 0.191, 0.4588, 0.8094], ["Tm", 0.2348, 0.4032, 0.8752], ["O", 0.7012, 0.145, 0.7631], ["O", 0.6566, 0.9609, 0.7176], ["O", 0.0894, 0.7832, 0.8491], ["O", 0.2029, 0.3748, 0.6612], ["O", 0.3783, 0.098, 0.7072], ["Tm", 0.7169, 0.348, 0.8677], ["O", 0.6418, 0.7213, 0.8992], ["Tm", 0.8809, 0.1705, 0.8856], ["O", 0.1759, 0.7108, 0.7969], ["O", 0.8242, 0.6806, 0.9596], ["O", 0.5203, 0.9695, 0.6599], ["Tm", 0.1226, 0.6342, 0.6897], ["Tm", 0.8895, 0.6766, 0.8194], ["Ta", 0.2226, 0.7661, 0.8764], ["O", 0.1149, 0.6219, 0.9071], ["O", 0.2263, 0.5411, 0.7144], ["O", 0.2051, 0.5901, 0.8579], ["Tm", 0.2226, 0.9339, 0.8089], ["Tm", 0.2705, 0.2907, 0.8141], ["O", 0.2548, 0.9764, 0.8885], ["O", 0.6863, 0.0269, 0.9095], ["O", 0.396, 0.3875, 0.8512], ["O", 0.9273, 0.4324, 0.7921], ["Ta", 0.8121, 0.0771, 0.7442], ["O", 0.3522, 0.3514, 0.714], ["O", 0.0999, 0.7423, 0.7258], ["O", 0.5071, 0.009, 0.9585], ["O", 0.389, 0.8429, 0.7141], ["O", 0.3254, 0.551, 0.9093], ["O", 0.9138, 0.9862, 0.7518], ["O", 0.4113, 0.7246, 0.7821], ["O", 0.8127, 0.7849, 0.7102], ["Tm", 0.9785, 0.6607, 0.9369], ["O", 0.1536, 0.822, 0.9596], ["O", 0.6571, 0.8092, 0.6607], ["O", 0.408, 0.3764, 0.7765], ["O", 0.3441, 0.1684, 0.6582], ["O", 0.9443, 0.1915, 0.7848], ["Ta", 0.6852, 0.6665, 0.6847], ["O", 0.5058, 0.6602, 0.702], ["Tm", 0.9558, 0.0012, 0.7997], ["Tm", 0.3027, 0.1696, 0.7475], ["Ta", 0.5901, 0.7349, 0.7959], ["O", 0.9023, 0.2238, 0.7189], ["O", 0.5624, 0.3924, 0.8897], ["Ta", 0.9858, 0.3272, 0.8135], ["O", 0.6751, 0.645, 0.815], ["O", 0.1827, 0.1063, 0.7872], ["O", 0.9629, 0.7909, 0.906], ["O", 0.4726, 0.6751, 0.8327], ["O", 0.5938, 0.6547, 0.7589], ["O", 0.6717, 0.2375, 0.7079], ["O", 0.9073, 0.8728, 0.8369], ["Ta", 0.1675, 0.5033, 0.9359], ["Tm", 0.2584, 0.7479, 0.7532], ["O", 0.3451, 0.676, 0.6629], ["Tm", 0.3255, 0.9777, 0.9342], ["Tm", 0.6061, 0.5814, 0.8634], ["O", 0.8105, 0.1765, 0.9608], ["O", 0.0613, 0.0096, 0.6591]]}, "definitions": "The barrier for holes is the channel's valence edge less the insulator's, and that for electrons is the insulator's conduction edge less the channel's. By our own rule, the glass's valence edge passes over one filled level for every 20 anions, which in oxides usually puts it 0.2 to 0.7 eV under the highest, and with nitrogen can put it further. Its conduction edge passes over up to as many empty levels that are spread over fewer than ten atoms.", "run_times": ["r²SCAN and HSE06 on the channel's crystal in our DFT code (4 atoms): 11 s on 16 vCPUs (Intel Xeon).", "melt, quench and vibrations of the glass with PET-MAD, 6 runs (99 atoms): 1,842 to 2,835 s each on 4 vCPUs (AMD EPYC).", "r²SCAN relaxation of the glass in our DFT code, 6 runs (99 atoms): 150 to 745 s each on 16 vCPUs (AMD EPYC, Intel Xeon).", "levels of the glass in our DFT code, once with HSE06 and twice with dielectric-dependent PBE0, 6 runs (99 atoms): 195 to 895 s each on 16 vCPUs (AMD EPYC, Intel Xeon).", "melt and quench of the insulator on the channel with PET-MAD, 10 runs (281 atoms): 916 to 1,679 s each on 16 vCPUs (AMD EPYC, Intel Xeon).", "r²SCAN relaxation of the stack in our DFT code, 10 runs (371 atoms): 413 to 1,656 s each on 16 vCPUs (Intel Xeon)."]}